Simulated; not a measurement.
{"formula": "MnF4", "space_group": "I4_1/a", "property": "electric field gradients and quadrupole couplings", "method": {"name": "r²SCAN+U (U = 1.7 eV on Mn)", "program": "dft", "known_error": "In our tests on 74 crystals, none a known magnet or with a U, 83 quadrupole couplings lay typically 10% from the measured ones, but small ones can be far off, and in four salts with nearly degenerate d orbitals Fe's Mössbauer splittings were mostly 1.6 to 3 times too large."}, "notes": ["The gradients are for atoms at rest. Vzz is the tensor's principal value of largest size. A coupling is the size of eQVzz/h, for the isotope's tabulated quadrupole moment Q (Stone, IAEA, INDC(NDS)-0833, 2021). A site's number counts its element's sites in the structure's order.", "The gradients are those of the magnetic state, whose order, uneven filling of the orbitals or slight distortion can give a site a gradient or an asymmetry that the structure's symmetry forbids. Where it makes a site's atoms differ, the largest is given. An NQR line leaves out the hyperfine field of that order, which would split it.", "The remaining notes are on the crystal's structure and ground state.", "In our tests on five chlorides and bromides, the gap in r²SCAN with a U was up to 1.5 eV too narrow. We have tested no fluoride, whose gap may be several eV too narrow.", "r²SCAN+U can choose the wrong magnetic order, or give one to a crystal that really has none."], "caution": "The crystal's structure or ground state is in some doubt; see the notes after the results.", "values": {"sites": {"Mn": {"Vzz_1e21_V_per_m2": 3.97, "asymmetry": 0.23, "Vzz_axis": "towards a neighbouring F", "isotope": "55Mn", "quadrupole_coupling_size_MHz": 31.7, "highest_NQR_line_MHz": 9.39}, "F1": {"Vzz_1e21_V_per_m2": 16.6, "asymmetry": 0.24}, "F2": {"Vzz_1e21_V_per_m2": 18.7, "asymmetry": 0.06}, "F3": {"Vzz_1e21_V_per_m2": 18.7, "asymmetry": 0.04}, "F4": {"Vzz_1e21_V_per_m2": 15.4, "asymmetry": 0.43}}}, "structure": {"origin_choice": 2, "cell": {"a": 12.611, "c": 6.061}, "sites": [["Mn", "16f", 0.1203, 0.12, 0.2634], ["F", "16f", 0.0254, 0.3822, 0.2194], ["F", "16f", 0.0296, 0.3612, 0.7993], ["F", "16f", 0.1128, 0.0206, 0.4535], ["F", "16f", 0.1308, 0.017, 0.0264]], "relaxed_in": "r²SCAN+U (U = 1.7 eV on Mn)", "starting_structure": "a calculated one from the Materials Project"}, "ground_state": {"method": "r²SCAN+U", "program": "dft", "energy_above_hull_meV_per_atom": 0, "magnetic_order": "antiferromagnetic", "kind_of_order_is_decided_in_this_method": false}, "notes_on_the_results": {"notes": ["By Löwdin's projections, Mn's d orbitals hold 4.77 electrons, and dxy + dx²−y² − (dxz + dyz)/2 − dz² is +0.10, with z along the axis of Vzz. These counts move charge from anions to cations, so they compare only between sites with like neighbours, and to about 0.03 electron. A positive imbalance makes Vzz more positive, but uneven p orbitals, which aren't counted, often outweigh it.", "The remaining notes are on the crystal's structure and ground state.", "The magnetic order is undecided, since the lowest states are too close to rank with confidence.", "The gap depends on the order: in r²SCAN+U and on the same k-points, another state, with a net moment of 3.0 μB per formula unit, has a gap that is 0.26 eV narrower."]}, "run_times": {"this_property": ["r²SCAN+U single point with electric field gradients (40 atoms, 81 k-points, spin-polarised): 59 s on 16 vCPUs (AMD EPYC).", "r²SCAN+U single point (40 atoms, 81 k-points, spin-polarised): 76 s on 16 vCPUs (AMD EPYC).", "Together these used 36 vCPU-minutes."]}}